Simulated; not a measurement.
{"title": "SiH₂Cl₂(g) → SiH₂Cl* + Cl*, at two bonded surface atoms (bare Ga and bare N) on GaN(10-10)", "sort": "dissociative adsorption", "process": "epitaxy on GaN from the vapour, or its doping, pretreatment or contamination", "equation": "SiH₂Cl₂(g) → SiH₂Cl* + Cl*", "surface": "GaN(10-10): the unreconstructed m-plane. It is clean. The site is two bonded surface atoms (Ga and N), which are bare. In the equation, * marks a group on the surface.", "molecules": ["dichlorosilane"], "series": [{"series": "dissociative adsorption, as the reaction changes (crystal: GaN; face: (10-10); cover of the other sites: none; at two bonded surface atoms (bare Ga and bare N))", "what_changes": "the reaction", "here": "SiH₂Cl₂(g) → SiH₂Cl* + Cl*"}, {"series": "dissociative adsorption, as the face changes (reaction: SiH₂Cl₂(g) → SiH₂Cl* + Cl*; crystal: GaN; cover of the other sites: none)", "what_changes": "the face", "here": "(10-10), at two bonded surface atoms (bare Ga and bare N)"}, {"series": "dissociative adsorption, as the crystal changes (reaction: SiH₂Cl₂(g) → SiH₂Cl* + Cl*; face: (10-10); cover of the other sites: none; site: two bonded surface atoms)", "what_changes": "the crystal", "here": "GaN, at two bonded surface atoms (bare Ga and bare N)"}, {"series": "dissociative adsorption, as the site changes (reaction: SiH₂Cl₂(g) → SiH₂Cl* + Cl*; crystal: GaN; face: (10-10); cover of the other sites: none)", "what_changes": "the site", "here": "at two bonded surface atoms (bare Ga and bare N)"}], "method": {"slab": "The slab has 6 atomic layers, and was built at the bulk's r²SCAN+rVV10 lattice constants. Its lowest two layers are held, as is the underside's ending of H. The top's reconstruction and cover were chosen, and weren't tested against others. For this record DFT relaxed all but the 48 held atoms of the slab's 112 (Ga₄₈N₄₈H₁₆), in a periodic cell of 12.71 by 10.35 Å at 90° (1.32 nm²) that is 27.5 Å high.", "dft": "Plane-wave PAW DFT in our DFT code, with a cutoff of 510 eV (around which the plane waves fade out), a 2×2 mesh of k-points shifted from Γ by 0.5 and 0.5 of a step, Gaussian smearing of 0.02 eV and a dipole correction. Each gas is one molecule in a box, at the same cutoff. Structures were converged on r²SCAN+rVV10's own forces, to 0.03 eV/Å unless a doubt says otherwise, by our optimiser, in which a learned potential only chooses the next point. Each energy is then a single point with a search for lower electronic states, magnetic ones included. The values in HSE06-D3(BJ), rev-vdW-DF2, RPBE and ωB97M-V are such single points on r²SCAN+rVV10's structures, and not those methods' own minima or saddles. RPBE has no dispersion term, so can put a state that dispersion binds, as it does a large adsorbed molecule, far too high.", "search": "Paths were searched with the potential PET-MAD (PET-MAD-S 1.6, learned from r²SCAN without spin), with D3(BJ) added. From 2 choices of reacting atoms it relaxed 80 poses with the bonds half made, tried to climb from 16 of them to saddles, and drove the bonds from 10 other starts, and found 7 paths, repeats included. The choices were of these sorts: SiH₂Cl goes to the Ga atom and Cl to the N atom; SiH₂Cl goes to the N atom and Cl to the Ga atom. One of the lowest paths was then tried in DFT. A lower path, or another reaction altogether, may exist. Any barrier between the gas and the path's start wasn't searched for in DFT.", "zero_point_terms": "They are harmonic, from the vibrations of 11 atoms at and around the reacting bonds, with all the others held. Each is for r²SCAN+rVV10's own states, and needn't suit a method whose value is between others."}, "known_errors": ["This sort of step missed our check against measurements. Against 3 measured activation energies of hydrides' and HCl's sticking on Si(001) and Ge(001), with zero-point terms added and the lowest of our mechanisms for each, r²SCAN+rVV10 was off by 0.33 eV on average (98% of their mean size), and too low in each. On the same structures the error was 0.26 eV (77%) in HSE06-D3(BJ), 0.21 eV (62%) in rev-vdW-DF2, 0.19 eV (57%) in RPBE. An apparent activation energy of sticking is only a rough measure of the saddle's energy from the gas.", "In 94 random steps of this kind, a second search with two to four times the tries found a path more than 0.1 eV lower, or one with no barrier, in 6, where barriers averaged 1.0 eV. Six slower ones hadn't ended, and neither search can find a mechanism that wasn't among its routes.", "On our structures, mostly of non-metals, VASP's single points repeated 133 of r²SCAN+rVV10's barriers to 0.008 eV on average (1% of their mean size), and 159 reaction energies to 0.012 eV (1%). A finer k-mesh moved such values by under 0.01 eV on average (under 1%), and by 0.17 eV at most.", "Energies are electronic ones, extrapolated to no smearing, with no zero-point, thermal or entropy terms and no spin–orbit coupling. They hold for this slab and coverage, and the slab's size wasn't varied for this case."], "doubts": ["Some of these results are doubtful; see the notes after them."], "reacting_bonds": {"site_and_mechanism": "SiH₂Cl goes to the N atom and Cl to the Ga atom", "bonds_to_form": ["Si113–N6", "Cl114–Ga2"], "bonds_to_break": ["Si113–Cl114"]}, "outcome": "No barrier was found along this path. DFT followed it downhill to the reacted state. It starts 0.33 eV below the reactants apart, with the gas's nearest atom 3.5 Å from one of the surface's.", "values": [{"quantity": "barrier from the path's start to its end", "definition": "No saddle was found, in r²SCAN+rVV10. The other methods didn't test that.", "eV": {"r²SCAN+rVV10": 0.0}}, {"quantity": "reaction energy", "definition": "The energy of the path's end less that of the reactants apart. It's negative where the step releases energy. The product is the minimum in which this path ends, and may not be the lowest.", "eV": {"r²SCAN+rVV10": -2.99, "HSE06-D3(BJ)": -3.22, "rev-vdW-DF2": -2.66, "RPBE": -1.7, "ωB97M-V": -3.08}, "agreement": "The slab's 4 methods with dispersion agree on the sign, and span 0.56 eV, or 19% of r²SCAN+rVV10's value. RPBE, without dispersion, has the same sign as r²SCAN+rVV10.", "zero_point_term_to_add_eV": {"r²SCAN+rVV10": 0.04}}, {"quantity": "reaction energy to the lowest product found", "definition": "The same equation's energy, to the lowest product found, which DFT relaxed from a like state that this or another case had reached on the same face. This case's series take this value. In it Ga2 is bonded to N22, N23, N6 and Cl114; N6 is bonded to Si113, Ga26, Ga27 and Ga2; Si113 is bonded to H116, H117, N6 and Cl115; Cl114 is bonded to Ga2. It's also held by Ga10–Cl115.", "eV": {"r²SCAN+rVV10": -3.29, "HSE06-D3(BJ)": -3.55, "rev-vdW-DF2": -2.94, "RPBE": -1.92, "ωB97M-V": -3.44}, "agreement": "The slab's 4 methods with dispersion agree on the sign, and span 0.61 eV, or 19% of r²SCAN+rVV10's value. RPBE, without dispersion, has the same sign as r²SCAN+rVV10."}], "states": {"about": "All of these are r²SCAN+rVV10's, unless a key names another method. An atom's number is its place in the cell, and a bonded neighbour is any atom within about 1.3 times the sum of the covalent radii, which at a saddle can be a mere contact. Energies count from the surface before the step, with any arriving gas far away. Stiff vibrations are the harmonic ones above 1300 cm⁻¹, of the atoms around the reacting bonds alone. A slab's gap and edges are those of the whole thin slab at its k-points, surface states and underside included, so they aren't the material's own. Those points omit Γ, so they can overstate even the slab's gap, and serve only to compare states. Where a molecule has no bound empty level, its LUMO is a state of its box. The dipole is the whole cell's, and is positive where its positive end is on top.", "in_order": [{"state": "the surface before the step", "is": "a minimum", "bonded_neighbours_Å": {"Ga2": "N6 1.81, N22 1.90, N23 1.90", "N6": "Ga2 1.81, Ga26 1.88, Ga27 1.88"}, "bader_charges_e": {"Ga2": 1.55, "N6": -1.59}, "gap_eV": {"r²SCAN+rVV10": 2.66, "HSE06-D3(BJ)": 3.49}, "band_edges_from_the_vacuum_eV": {"r²SCAN+rVV10": {"highest_filled": -5.93, "lowest_empty": -3.26}, "HSE06-D3(BJ)": {"highest_filled": -6.32, "lowest_empty": -2.84}}, "dipole_e_Å": 0.14}, {"state": "the arriving gas", "is": "a molecule of SiH₂Cl₂", "lengths_Å": {"Si113–Cl114": 2.04}, "stiff_vibrations_per_cm": [2268, 2280], "bonded_neighbours_Å": {"Si113": "H116 1.47, H117 1.47, Cl114 2.04, Cl115 2.04", "Cl114": "Si113 2.04"}, "bader_charges_e": {"Si113": 2.91, "Cl114": -0.78}, "homo_lumo_gap_eV": {"r²SCAN+rVV10": 7.38, "HSE06-D3(BJ)": 8.03}}, {"state": "the path's start", "is": "no minimum, but the point from which DFT's free relaxation began, as the potential's search placed it", "energy_eV": -0.33, "lengths_Å": {"Si113–N6": 3.71, "Cl114–Ga2": 3.64, "Si113–Cl114": 2.05}}, {"state": "the path's end", "is": "a minimum", "energy_eV": -2.99, "lengths_Å": {"Si113–N6": 1.73, "Cl114–Ga2": 2.18, "Si113–Cl114": 3.23}, "stiff_vibrations_per_cm": [1834, 2300], "bonded_neighbours_Å": {"Ga2": "N23 1.93, N22 1.93, N6 1.99, Cl114 2.18", "N6": "Si113 1.73, Ga27 1.99, Ga2 1.99, Ga26 2.00", "Si113": "H117 1.47, H116 1.55, N6 1.73, Cl115 2.03", "Cl114": "Ga2 2.18"}, "bader_charges_e": {"Ga2": 1.69, "N6": -1.95, "Si113": 2.94, "Cl114": -0.63, "sum over the atoms from the gas": 0.19}, "gap_eV": {"r²SCAN+rVV10": 2.57, "HSE06-D3(BJ)": 3.44}, "dipole_e_Å": -0.08, "other_bonds_since_the_reactants": "Ga10–H116 formed"}]}, "structures": {"about": "Positions in Å of the reacting groups and the atoms that hold them, with the vacuum along +z. The slab is periodic in its plane, so two bonded atoms may be printed a cell apart. The minima and saddles are r²SCAN+rVV10's.", "the path's start": "Ga2 4.77 2.74 13.67; N6 4.76 4.54 13.92; Ga10 4.77 7.91 13.64; N22 3.18 1.92 13.01; N23 6.35 1.92 13.01; Ga26 3.18 5.14 13.09; Ga27 6.35 5.14 13.09; Si113 4.74 5.07 17.59; Cl114 5.08 3.07 17.29; Cl115 4.78 5.45 19.60; H116 5.83 5.85 16.97; H117 3.41 5.42 17.08", "the path's end": "Ga2 4.76 2.56 13.95; N6 4.77 4.56 13.97; Ga10 4.75 7.85 13.73; N22 3.20 1.93 13.00; N23 6.32 1.93 13.01; Ga26 3.13 5.14 12.99; Ga27 6.41 5.14 13.01; Si113 4.69 5.26 15.55; Cl114 4.65 2.07 16.07; Cl115 6.35 5.19 16.71; H116 4.61 6.79 15.31; H117 3.47 4.97 16.32"}, "notes_on_the_results": {"doubts": ["Off the path, the search met a minimum at -3.29 eV in r²SCAN+rVV10, in which bonds have already changed (Ga10–Cl115 and N14–Si113 formed, and Si113–Cl115 parted). So there may be an easier way, and no value counts from it."]}, "run_times": ["relaxations with the learned potential PET-MAD and D3(BJ) (112 atoms): 22 s on 8 vCPUs (Intel Xeon).", "search for the step's paths with the learned potential PET-MAD and D3(BJ) (117 atoms): 2,479 s on 16 vCPUs (AMD EPYC).", "r²SCAN+rVV10 relaxation in our DFT code, with the learned potential PET-MAD choosing the steps, 3 runs (112 to 117 atoms): 56 to 105 s each on 16 vCPUs (AMD EPYC, Intel Xeon 6975P-C).", "r²SCAN+rVV10 single point in our DFT code, with a search for lower electronic states, 5 runs (112 to 117 atoms): 99 to 263 s each on 16 vCPUs (AMD EPYC, AMD EPYC 9755, Intel Xeon).", "r²SCAN+rVV10 relaxation of a molecule in our DFT code, with the learned potential PET-MAD choosing the steps (5 atoms): 17 s on 8 vCPUs (AMD EPYC).", "r²SCAN+rVV10 single point of a molecule in our DFT code, with a search for lower electronic states (5 atoms): 21 s on 8 vCPUs (AMD EPYC).", "r²SCAN+rVV10 search for saddles and their ends in our DFT code, with the learned potential PET-MAD choosing the steps (117 atoms): 742 s on 16 vCPUs (Intel Xeon).", "rev-vdW-DF2 single point in our DFT code, with a search for lower electronic states, 2 runs (112 to 117 atoms): 105 to 177 s each on 16 vCPUs (AMD EPYC, AMD EPYC 9755).", "RPBE single point in our DFT code, with a search for lower electronic states, 2 runs (112 to 117 atoms): 102 to 184 s each on 16 vCPUs (AMD EPYC, AMD EPYC 9755).", "HSE06-D3(BJ) single point in our DFT code, with a search for lower electronic states (117 atoms): 1,707 s on 16 vCPUs (AMD EPYC 9755).", "ωB97M-V single point in our DFT code, with a search for lower electronic states (117 atoms): 10,922 s on 16 vCPUs (AMD EPYC 9755).", "rev-vdW-DF2 single point of a molecule in our DFT code, with a search for lower electronic states (5 atoms): 11 s on 8 vCPUs (AMD EPYC).", "RPBE single point of a molecule in our DFT code, with a search for lower electronic states (5 atoms): 7 s on 8 vCPUs (AMD EPYC).", "HSE06-D3(BJ) single point of a molecule in our DFT code, with a search for lower electronic states (5 atoms): 16 s on 8 vCPUs (AMD EPYC).", "ωB97M-V single point of a molecule in our DFT code, with a search for lower electronic states (5 atoms): 42 s on 8 vCPUs (AMD EPYC).", "HSE06-D3(BJ) single point in our DFT code, with a search for lower electronic states (112 atoms): 22 s on one H200.", "ωB97M-V single point in our DFT code, with a search for lower electronic states (112 atoms): 58 s on one H200.", "rev-vdW-DF2 single points on 2 structures in our DFT code, with a search for lower electronic states (117 atoms): 343 s on 16 vCPUs (Intel Xeon).", "RPBE single points on 2 structures in our DFT code, with a search for lower electronic states (117 atoms): 479 s on 16 vCPUs (Intel Xeon).", "HSE06-D3(BJ) single points on 2 structures in our DFT code, with a search for lower electronic states (117 atoms): 59 s on one H100.", "ωB97M-V single points on 2 structures in our DFT code, with a search for lower electronic states (117 atoms): 149 s on one H100.", "r²SCAN+rVV10 force constants by finite differences in our DFT code, 3 runs (112 to 117 atoms): 830 to 2,101 s each on 16 vCPUs (AMD EPYC, Intel Xeon).", "r²SCAN+rVV10 force constants by finite differences in our DFT code (5 atoms): 58 s on 8 vCPUs (AMD EPYC)."]}